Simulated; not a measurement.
{"formula": "AgNi2CoF8", "space_group": "Cmmm", "property": "a calculation that gave no result", "of": {"calculation": "a core-hole calculation", "settings": {"element": "Ni", "functional": "r2scan+u"}}, "method": {"name": "a core-hole calculation in r²SCAN+U, for the crystal as relaxed in r²SCAN+U (U = 2.4 eV on Ni and 2.3 eV on Co)", "program": "dft"}, "notes": ["The remaining notes are on the crystal's structure and ground state.", "r²SCAN+U can choose the wrong magnetic order, or give one to a crystal that really has none."], "caution": "The crystal's structure or ground state is in some doubt; see the notes after the results.", "structure": {"cell": {"a": 6.67, "b": 6.694, "c": 6.491}, "sites": [["Ag", "2a", 0, 0, 0], ["Ni", "4l", 0, 0.5, 0.2586], ["Co", "2d", 0, 0, 0.5], ["F", "4g", 0.3169, 0, 0], ["F", "4h", 0.3048, 0, 0.5], ["F", "8n", 0, 0.2067, 0.2769]], "relaxed_in": "r²SCAN+U (U = 2.4 eV on Ni and 2.3 eV on Co)", "starting_structure": "a calculated one from the Alexandria database"}, "ground_state": {"method": "r²SCAN+U", "program": "dft", "energy_above_hull_meV_per_atom": 36, "magnetic_order": "ferrimagnetic"}, "notes_on_the_results": {"notes": ["The DFT code gave no binding energy, since with the hole the supercell's moments or occupations changed by more than it allows for a hole.", "The remaining notes are on the crystal's structure and ground state.", "The crystal has moments on Ag, which has no U, and in our tests on such compounds so narrow a gap in r²SCAN+U was typically a seventh of HSE06's."]}, "run_times": {"this_calculation": ["r²SCAN+U single point (12 atoms, 64 k-points, spin-polarised): 10 s on 4 vCPUs (AMD EPYC).", "r²SCAN+U ΔSCF core-level binding energy from a ground state and a core-hole run, with its final state rejected (48 atoms, 16 k-points, spin-polarised): 13 min on 16 vCPUs (AMD EPYC).", "Together these used 3.4 vCPU-hours."]}}